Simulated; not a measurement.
{"formula": "La3AgFe4O12", "space_group": "Pm", "property": "orbital make-up of the electronic states", "method": {"name": "r²SCAN+U (U = 2.5 eV on Fe), with Löwdin's projections of the states", "program": "our DFT code", "known_error": "In our tests on eleven compounds of Cr to Ni, VASP's U, which acts on other orbitals than our DFT code's, gave the d states 1 to 9 points more of the valence edge, in one made the lowest empty state another band's, and moved the d states' centre up by up to 0.4 eV and the anion's p down by up to 0.6 in the five where those were compared, while another choice of orbitals often changes a share by 10 to 60% of itself."}, "notes": ["Our DFT code projects the states on free atoms' orbitals, made orthogonal by Löwdin's method, and our own script averages over energy, so counts and shares are approximate.", "A shell's centre is the mean energy of the middle 80% of its filled states, over all its element's atoms, and its marks are the means around their 10% and 90% points. Its count includes its share of the bonds, so a formally empty shell has one too.", "What a shell has below the lowest energy that is counted, as in the 2s bands of N, O and F, is left out, so its count can be short.", "Energies are from the Fermi level, and states are counted down to −12 eV. A shell may have gaps between its marks, so its centre is a mean and needn't be a level. Weight in a distant band can pull a mark far out, and the centre too.", "The U lowers the filled states of the shell that it acts on and raises the empty ones, so these figures depend on its size.", "Densities of states are of both spins, and are converged to about 5%, except beside narrow peaks and in dips. Those at the Fermi level are averaged over about 0.1 eV, so beside a steep edge they take in its tail.", "The rest of the states lies in shells that aren't named, such as most elements' outer s, or in no orbital, as between the atoms. Most metals' empty p shells aren't projected on, so their neighbours' counts and shares take in part of that weight.", "The d shell of La is wide enough to take in part of the neighbours' states, so its weight in the filled states and at the Fermi level can be too high.", "The f shell of La is empty in the free atom, so its count is mixed in from other states, and its weight in the filled states and at the Fermi level depends much on the projection.", "The remaining notes are on the crystal's structure and ground state.", "r²SCAN+U can choose the wrong magnetic order, or give one to a crystal that really has none."], "caution": "The crystal's structure or ground state is in some doubt; see the notes after the results.", "values": {"filled_shells": {"Ag 4d": {"electrons_per_atom": 9.9, "centre_eV": -1.74, "lower_mark_eV": -3.4, "upper_mark_eV": -0.7}, "La 5d": {"electrons_per_atom": 1.1, "centre_eV": -3.53, "lower_mark_eV": -5.9, "upper_mark_eV": -1.8}, "La 4f": {"electrons_per_atom": 0.2, "centre_eV": -2.6, "lower_mark_eV": -5.0, "upper_mark_eV": -1.3}, "Fe 3d": {"electrons_per_atom": 5.6, "centre_eV": -6.18, "lower_mark_eV": -7.5, "upper_mark_eV": -2.3}, "O 2p": {"electrons_per_atom": 5.0, "centre_eV": -3.11, "lower_mark_eV": -5.9, "upper_mark_eV": -1.2}}, "states_at_the_fermi_level_per_eV_per_atom": 0.35, "mean_states_per_eV_per_atom_in_ranges_from_the_fermi_level": {"−1.5 to 0 eV": 0.51, "−0.3 to 0 eV": 0.13, "0 to 0.3 eV": 0.33, "0 to 1.5 eV": 0.067}, "shares_at_the_fermi_level_percent": {"O 2p": 66, "Fe 3d": 28, "Ag 4d": 1, "La 5d": 1, "the rest": 4}, "states_at_the_fermi_level_per_eV_per_atom_of_its_element": {"Ag 4d": 0.067, "La 5d": 0.014, "La 4f": 0.01, "Fe 3d": 0.49, "O 2p": 0.39}}, "structure": {"cell": {"a": 5.466, "b": 7.767, "c": 5.517, "beta": 89.45}, "sites": [["Ag", "1a", 0.0078, 0, 0.0077], ["La", "1a", 0.4984, 0, 0.4958], ["La", "1b", 0.0266, 0.5, 0.9984], ["La", "1b", 0.5218, 0.5, 0.4993], ["Fe", "2c", 0.01, 0.2434, 0.5065], ["Fe", "2c", 0.5144, 0.2431, -0.0019], ["O", "1a", 0.0052, 0, 0.5709], ["O", "1a", 0.5341, 0, 0.9364], ["O", "1b", 0.0211, 0.5, 0.4398], ["O", "1b", 0.4945, 0.5, 0.0587], ["O", "2c", 0.2512, 0.2201, 0.2448], ["O", "2c", 0.2816, 0.283, 0.7327], ["O", "2c", 0.7344, 0.2339, 0.2806], ["O", "2c", 0.7739, 0.2988, 0.7627]], "relaxed_in": "r²SCAN+U (U = 2.5 eV on Fe)", "starting_structure": "a calculated one from the Alexandria database"}, "ground_state": {"method": "r²SCAN+U", "program": "our DFT code", "energy_above_hull_meV_per_atom": 58, "magnetic_order": "antiferromagnetic"}, "notes_on_the_results": {"notes": ["Within 1.5 eV of the Fermi level the density of states, per eV and atom and averaged over about 0.1 eV, is highest (0.89) at −1.25 eV. Unaveraged, it is under 0.002, as in a gap or a very light band, from about +0.32 to +1.62 eV.", "The remaining notes are on the crystal's structure and ground state.", "The electrons with a U may settle in several states, and this is the lowest that a search found in this cell.", "The ground state's Fermi level lies about 0.3 eV below a gap of about 1.3 eV, with 4 holes between them for every 40 atoms.", "The crystal comes out as a metal with its U, which suits insulators: a U favours moments, and an order of charges or orbitals that would open a gap can be missed."]}, "run_times": {"this_property": ["Our DFT code, r²SCAN+U single point with density of states (40 atoms, 112 k-points, 768-point k-mesh for the density of states, spin-polarised): 11 min on 16 vCPUs (AMD EPYC)."]}}